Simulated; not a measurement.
{"subject": "Diffusion of one Ta adatom on Ru(0001) under 3% of biaxial tension", "series": ["Adatoms on Ru(0001) under 3% of biaxial tension, in which the adatom changes", "Ta adatoms on Ru(0001), under strain, in which the biaxial strain changes"], "substrate": "The cell has Ru₆₄ and one adatom, in 11.11 × 11.11 Å at 60°, and is 21.9 Å high. It was cut from the hcp crystal (a = 2.697 Å in r²SCAN+rVV10, and r²SCAN+rVV10's c/a of 1.577), with close-packed rows along x, and its lowest 32 atoms are held. The clean slab was relaxed in each semilocal method, also from one random shake, which found nothing lower by over 0.02 eV. No other reconstruction was tried, whatever the real face does.", "method": {"r²SCAN+rVV10": "Plane-wave PAW in the DFT code, with a cutoff of 450 eV (the middle of a smooth one), 3 × 3 k-points centred on Γ, Gaussian smearing of 0.15 eV extrapolated to zero, and a dipole correction. Sites and saddles were run without spin, unless a test of each found a lower magnetic state. Each site and saddle is converged to 0.03 eV/Å on DFT's own forces, and each saddle's DFT curvature along its path is negative or nearly zero, unless a doubt says otherwise. Forces had an SCF tolerance of 1e-6 eV an atom, which is looser than the default. Each energy had the default, and the program's search for lower electronic states.", "PBEsol": "Converged in the same way at its own lattice constant (-0.2%), with a cutoff of 420 eV. Its points began at r²SCAN+rVV10's, and it had no search of its own for other sites or paths.", "RPBE": "Converged in the same way at its own lattice constant (+1.4%), with a cutoff of 420 eV. Its points began at r²SCAN+rVV10's, and it had no search of its own for other sites or paths.", "search": "The learned potential PET-MAD-S v1.6.0 and then PET-OMAD-S v1.0.0, corrected to this case's 13 r²SCAN+rVV10 points, proposed the structures. From 6 unlike places it found 2 sites and traced 2 paths between sites, and 1 exchange with one surface atom, of which DFT followed the lowest if it came within about 0.6 eV of the hops. Every energy here is DFT's, but which sites a saddle joins, and the stability of each point in other directions, rest on that corrected potential. An exchange that DFT didn't follow can still end far below the adatom's lowest site.", "left_out": "The energies have no zero-point or thermal part, and no spin–orbit coupling. The cell is neutral, and the surface has no defects but those named."}, "known_errors": ["No measurement on a strained, capped, alloyed or partly covered metal was compared. Against 87 measured barriers on flat faces, mostly of metals, r²SCAN+rVV10's median error is 26% (0.08 eV), more often too high than too low, which misses our mark of 20%. Between cases that share an adatom or a substrate and differ by over 0.1 eV, it has the right order in 169 of 186 pairs, with a mean error of 47% of the mean difference. The measurements have errors too, and those of different laboratories sometimes differ severalfold. On the 67 that all three have, the median errors are 25% in r²SCAN+rVV10, 26% in PBEsol and 19% in RPBE.", "Against 26 measured adsorption energies of metal atoms, nearly all on metals, r²SCAN+rVV10's median error is 26% (0.53 eV; always guessing the measured median gives 15%), and it binds too strongly in 21. That misses our mark of 10%.", "A harder search from other starts, begun on another potential, was made for 24 random cases of this sort. It changed none of 31 barriers by over 0.03 eV, and 2 more had a value in only one of the searches. Rearranged structures are only met by chance, and it met one over 0.1 eV below the usual search's lowest in 1 of those cases. In one its lowest site was 1.6 eV (20%) higher.", "In 15 random cases on flat metals, two more layers with a finer k-mesh and more vacuum changed barriers by a mean of 0.01 eV (2% of their mean size) and at most 0.03 eV, and adsorption energies by a mean of 0.04 eV (1% or less of their mean size) and at most 0.14 eV. In 1 case the larger cell gave no barrier. In one more the two cells' lowest sites were unlike structures, 2.8 eV apart.", "In 11 random cases on flat metals, a wider cell changed barriers by a mean of 0.01 eV (3% of their mean size) and at most 0.07 eV, and adsorption energies by a mean of 0.04 eV (1% of their mean size) and at most 0.11 eV. In one more the two cells' lowest sites were unlike structures, 1.1 eV apart."], "meanings": "An adsorption energy is from the clean slab and the free atom, and is negative where the atom binds. A barrier for hopping is the highest saddle on the lowest route that was found from the adatom's lowest site to a copy of it, less that site's energy. A structure counts as rearranged, and not as a site, if an atom of the slab has left its place, or if the adatom lies over 2 Å below where it would touch the slab from above (by covalent radii).", "energies_eV": {"barrier for hopping, in the easiest direction": {"r²SCAN+rVV10": 0.52, "PBEsol": 0.497, "RPBE": 0.473}, "adsorption energy": {"r²SCAN+rVV10": -8.267, "PBEsol": -8.837, "RPBE": -7.388}}, "agreement_between_methods": ["The barrier for hopping spans 0.047 eV among these 3 methods, or 9% of their mean size.", "The adsorption energy spans 1.449 eV among these 3 methods, or 18% of their mean size.", "They agree on the sign of each energy that more than one of them gives."], "rates_per_second": {"about": "At 25, 100, 250 and 400 °C, for crossing one copy of that saddle from the site that its barrier counts from, by transition-state theory with no tunnelling or recrossing. Every method takes r²SCAN+rVV10's prefactors, which treat the adatom alone, on a held slab, as a quantum harmonic oscillator. The prefactors haven't been checked against measurements, and an error of 0.1 eV in a barrier changes a rate 49-fold at 25 °C and 5.6-fold at 400 °C.", "hopping, in the easiest direction": {"prefactor": "2.1e12, 2.1e12, 2.1e12, 2.1e12 (from vibrations of 2.6, 2.6 and 5.4 THz at the site, and 3.4 and 5.2 THz across the saddle)", "r²SCAN+rVV10": "3.4e3, 2.0e5, 2.0e7, 2.6e8", "PBEsol": "8.3e3, 4.0e5, 3.4e7, 3.9e8", "RPBE": "2.1e4, 8.5e5, 5.8e7, 6.0e8", "fastest_over_slowest": "6.2, 4.3, 2.8, 2.2"}}, "routes_in_r²SCAN+rVV10": {"barrier for hopping, in the easiest direction": "Routes of this height span the whole plane. On the corrected potential one of them has 2 moves, of 1.6 and 1.6 Å, and advances by (-2.8, 0.0) Å."}, "sites_and_saddles_in_r²SCAN+rVV10": {"lowest site": {"place": "an hcp hollow (above an atom of the second layer)", "nearest_neighbours_A": "3 Ru at 2.39", "height_over_the_clean_slab's_outermost_atom_A": 1.71, "most_displaced_atom_of_the_slab": "Ru, by 0.16 Å", "adatom's_Bader_charge_e": 0.87, "adatom's_Hirshfeld_moment_muB": 0.01, "cell's_moment_muB": 2.11, "change_in_the_work_function_eV": -0.61, "atoms_around_the_adatom_A": "Ta 0.00 0.00 0.00; Ru 1.51 -0.87 -1.64; Ru 0.00 1.74 -1.64; Ru -1.51 -0.87 -1.64; Ru -2.80 1.62 -1.68; Ru 2.80 1.62 -1.68; Ru 0.00 -3.23 -1.68; Ru 0.00 0.00 -3.72"}, "saddle of the hop": {"energy_over_the_lowest_site_eV": 0.52, "place": "0.3 Å from a bridge", "nearest_neighbours_A": "2 Ru at 2.31, 1 Ru at 2.66", "height_over_the_clean_slab's_outermost_atom_A": 1.68, "most_displaced_atom_of_the_slab": "Ru, by 0.23 Å", "adatom's_Bader_charge_e": 0.84, "adatom's_Hirshfeld_moment_muB": 0.0, "change_in_the_work_function_eV": -0.58, "adatom's_rough_share_of_the_motion_along_the_path": 0.88, "atoms_around_the_adatom_A": "Ta 0.00 0.00 0.00; Ru 1.61 0.24 -1.64; Ru -1.61 0.24 -1.64; Ru 0.00 -2.14 -1.57; Ru 0.00 2.68 -1.62; Ru 0.00 1.04 -3.68; Ru 2.78 -2.16 -1.67; Ru -2.78 -2.16 -1.67; Ru -1.38 -1.35 -3.70; Ru 1.38 -1.35 -3.70"}, "other site 1": {"energy_over_the_lowest_site_eV": 0.471, "place": "an fcc hollow (above no atom of the second layer)", "nearest_neighbours_A": "3 Ru at 2.38", "height_over_the_clean_slab's_outermost_atom_A": 1.73, "most_displaced_atom_of_the_slab": "Ru, by 0.14 Å", "adatom's_Bader_charge_e": 0.87, "adatom's_Hirshfeld_moment_muB": 0.0, "change_in_the_work_function_eV": -0.59, "atoms_around_the_adatom_A": "Ta 0.00 0.00 0.00; Ru 0.00 -1.72 -1.65; Ru 1.49 0.87 -1.65; Ru -1.49 0.86 -1.65; Ru 2.79 -1.61 -1.71; Ru -2.79 -1.61 -1.71; Ru 0.00 3.23 -1.71; Ru 1.38 -0.79 -3.75; Ru -1.38 -0.79 -3.75; Ru 0.00 1.60 -3.75"}}, "clean_surface": {"work_function_eV": {"r²SCAN+rVV10": 4.99, "PBEsol": 5.04, "RPBE": 4.7}, "top_layer's_d_band_centre_from_the_Fermi_level_eV": {"r²SCAN+rVV10": {"Ru": -1.47}}}, "free_atom": {"moment_muB": {"r²SCAN+rVV10": 3.0, "PBEsol": 3.0, "RPBE": 3.0}}, "run_times": ["r²SCAN+rVV10 relaxation of a bulk metal in the DFT code (2 atoms): 12 s on 8 vCPUs (AMD EPYC).", "r²SCAN+rVV10 relaxation of a clean slab (64 atoms): 934 s on 16 vCPUs (AMD EPYC).", "search for sites and paths on the learned potential PET-MAD-S v1.6.0 (65 atoms): 114 s on 8 vCPUs (Intel Xeon).", "r²SCAN+rVV10 single points that steer the search in the DFT code, 2 runs (65 atoms): 1,239 to 1,755 s each on 16 vCPUs (Intel Xeon).", "search for sites and paths on the learned potential PET-OMAD-S v1.0.0, corrected to the DFT points so far, 2 runs (65 atoms): 108 s each on 8 vCPUs (AMD EPYC).", "r²SCAN+rVV10 points that settle a minimum, and its search for lower states, in the DFT code, 2 runs (65 atoms): 1,202 to 1,996 s each on 16 vCPUs (Intel Xeon).", "r²SCAN+rVV10 points that settle a saddle, and its search for lower states, in the DFT code (65 atoms): 1,106 s on 16 vCPUs (AMD EPYC).", "r²SCAN+rVV10 single point of a clean slab, with the search for lower states, in the DFT code (64 atoms): 1,175 s on 16 vCPUs (AMD EPYC).", "r²SCAN+rVV10 states of a free atom in the DFT code (1 atoms): 49 s on 8 vCPUs (AMD EPYC).", "r²SCAN+rVV10 single points for the adatom's vibrations in the DFT code, 2 runs (65 atoms): 327 to 964 s each on 16 vCPUs (AMD EPYC 9755).", "PBEsol relaxation of a bulk metal in the DFT code (2 atoms): 8 s on 8 vCPUs (AMD EPYC).", "PBEsol relaxation of a clean slab, 2 runs (64 atoms): 25 to 280 s each on 16 vCPUs (AMD EPYC).", "PBEsol single point of a clean slab, with the search for lower states, in the DFT code (64 atoms): 391 s on 16 vCPUs (AMD EPYC).", "PBEsol states of a free atom in the DFT code (1 atoms): 16 s on 8 vCPUs (AMD EPYC).", "PBEsol points that settle a minimum, and its search for lower states, in the DFT code (65 atoms): 296 s on 16 vCPUs (AMD EPYC).", "PBEsol points that settle a saddle, and its search for lower states, in the DFT code (65 atoms): 265 s on 16 vCPUs (AMD EPYC).", "RPBE relaxation of a bulk metal in the DFT code (2 atoms): 8 s on 8 vCPUs (AMD EPYC).", "RPBE relaxation of a clean slab, 2 runs (64 atoms): 18 to 343 s each on 16 vCPUs (AMD EPYC).", "RPBE single point of a clean slab, with the search for lower states, in the DFT code (64 atoms): 341 s on 16 vCPUs (AMD EPYC).", "RPBE states of a free atom in the DFT code (1 atoms): 17 s on 8 vCPUs (AMD EPYC).", "RPBE points that settle a minimum, and its search for lower states, in the DFT code (65 atoms): 285 s on 16 vCPUs (AMD EPYC).", "RPBE points that settle a saddle, and its search for lower states, in the DFT code (65 atoms): 238 s on 16 vCPUs (AMD EPYC)."]}